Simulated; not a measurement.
{"formula": "Ga6AlSn", "space_group": "P4/mmm", "property": "Mössbauer parameters", "of": {"nucleus": "119Sn"}, "method": {"name": "r²SCAN", "program": "dft", "known_error": "In our tests its isomer shifts missed 27 measured ones by 0.12 mm/s on average, and its splittings were typically a quarter off, and too large for tin(II)."}, "notes": ["The parameters are for atoms at rest. Velocities are for the γ ray of 23.87 keV. The splitting has the sign of eQVzz, for the excited level's tabulated quadrupole moment Q of −132 mb (Stone, IAEA, INDC(NDS)-0833, 2021).", "The isomer shift is against CaSnO₃ or SnO₂, from the density at the nucleus by a straight line that is fitted to the measured shifts of 27 sites. How well it ranks similar crystals hasn't been tested.", "Spin–orbit coupling is left out, which can move the gradients at and beside Sn. In our tests it moved some heavy elements' by next to nothing, and Bi's in Bi₂Se₃ by over half.", "The remaining notes are on the crystal's structure and ground state.", "r²SCAN puts grey tin, the reference for Sn, about 0.1 eV per atom too far below white tin, the metal (against the real difference in Mehl et al., arXiv:2010.07168). So a metal's formation energy can be about 0.1 eV too high for each Sn atom, as our fit to measured intermetallics also finds, with a wide scatter. That changes its energy above the hull only where elemental Sn is a competing phase."], "caution": "The crystal's structure or ground state is in some doubt; see the notes after the results.", "values": {"sites": {"Sn": {"isomer_shift_mm_per_s": 2.63, "quadrupole_splitting_mm_per_s": -1.14, "Vzz_1e21_V_per_m2": 13.7, "asymmetry": 0, "Vzz_axis": "along c"}}}, "structure": {"cell": {"a": 3.989, "c": 9.542}, "sites": [["Ga", "1a", 0, 0, 0], ["Ga", "1b", 0, 0, 0.5], ["Ga", "4i", 0, 0.5, 0.2274], ["Al", "1c", 0.5, 0.5, 0], ["Sn", "1d", 0.5, 0.5, 0.5]], "relaxed_in": "r²SCAN", "starting_structure": "a calculated one from the Alexandria database"}, "ground_state": {"method": "r²SCAN", "program": "dft", "energy_above_hull_meV_per_atom": 167, "magnetic_order": "none"}, "notes_on_the_results": {"notes": ["By Löwdin's projections, Sn's valence shell holds 1.42 s and 2.23 p electrons, of which the p orbital along the axis of Vzz holds 0.67 electrons, and the two across it 0.78 each on average. These counts move charge from anions to cations, so they compare only between sites with like neighbours, and to about 0.03 electron. In our tests an imbalance of under 0.2 electron followed the gradient poorly. In a few test crystals an s electron was worth about +3.6 mm/s of shift, and a p electron −0.4.", "The remaining notes are on the crystal's structure and ground state.", "The crystal's relaxation moved far from the starting structure."]}, "run_times": {"this_property": ["r²SCAN single point with electric field gradients (8 atoms, 2,700 k-points): 12 s on 16 vCPUs (AMD EPYC).", "r²SCAN single point with electric field gradients (8 atoms, 1,210 k-points): 22 s on 4 vCPUs (AMD EPYC).", "r²SCAN single point (8 atoms, 576 k-points): 15 s on 4 vCPUs (AMD EPYC).", "Together these used 5.7 vCPU-minutes."]}}